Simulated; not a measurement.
{"formula": "CuTiS3", "space_group": "Pnma", "property": "plasma frequency and Fermi velocity", "method": {"name": "r²SCAN", "program": "The DFT code and BoltzTraP2 26.3.1", "known_error": "In our tests on 28 metals, its plasma frequencies missed the measured ones by 13% in the median and were mostly too high, most of all in the magnets Fe and FeSn, at 1.7 and 2.6 times the measured."}, "notes": ["BoltzTraP2 interpolated the bands from 1710 irreducible k-points. The sums over the Fermi surface are at 300 K, without spin–orbit coupling. The plasma frequency is Drude's, unscreened. All electrons are taken to have one mean free path λ, which isn't calculated. Correlations that make electrons heavier are left out."], "values": {"plasma_frequency_eV": 2.33, "rms_fermi_velocity_1e5_m_per_s": 2.74, "resistivity_times_mean_free_path_1e-16_ohm_m2": 25.8, "lowest_plasma_frequency_eV": 1.43, "highest_plasma_frequency_eV": 3.46, "resistivity_times_mean_free_path_along_best_axis_1e-16_ohm_m2": 12.1, "resistivity_times_mean_free_path_along_worst_axis_1e-16_ohm_m2": 65.8}, "structure": {"cell": {"a": 9.51, "b": 3.446, "c": 11.69}, "sites": [["Cu", "4c", 0.2226, 0.25, 0.2103], ["Ti", "4c", 0.3967, 0.25, 0.8799], ["S", "4c", 0.2732, 0.25, 0.3998], ["S", "4c", 0.4159, 0.25, 0.0991], ["S", "4c", 0.4204, 0.25, 0.6792]], "relaxed_in": "r²SCAN", "starting_structure": "a calculated one from the Alexandria database"}, "ground_state": {"method": "r²SCAN", "program": "dft", "energy_above_hull_meV_per_atom": 73, "magnetic_order": "none"}, "notes_on_the_results": {"notes": ["The plasma frequency is 3.46 eV along b, 1.50 along a and 1.43 along c, with a root mean square of 2.33. On their own k-mesh, these sums have 0.53 states per eV and atom at the Fermi level.", "The resistivity times λ is 12.1 × 10⁻¹⁶ Ω m² along b, 54.2 along a and 65.8 along c, with a harmonic mean of 25.8."]}, "run_times": {"this_property": ["r²SCAN single point with band energies, 11 runs (20 atoms, 120 k-points): from 14 s (bands at 105 k-points) to 76 s (bands at 680 k-points) on 16 vCPUs, summing to 9.3 min.", "BoltzTraP2, band interpolation and Boltzmann transport, 5 runs (20 atoms, 12 bands): from 2 s (105 irreducible k-points) to 23 s (1,710 irreducible k-points) on 4 vCPUs (AMD EPYC), summing to 38 s.", "Together these used 2.5 vCPU-hours."]}}